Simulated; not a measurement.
{"material": "Fm-3m Ir(111) on Pm-3m YMg(111)", "family": "joints between two conductors", "design": {"substrate": "YMg", "film": "Ir", "fit": 1}, "method": "One abrupt interface between two stoichiometric slabs in vacuum, at 0 K, with the film strained to the substrate. Indices are on the axes of each space group's standard setting. Each crystal was relaxed beforehand in r²SCAN+rVV10 in VASP. The learned potential PET-MAD ranked its faces and endings, and with D3 chose the arrangement, and but for magnetic metals and some other magnets set the film's thinning and inner displacements and each slab's far face, which DFT holds as they are. r²SCAN+rVV10 in our DFT code (PAW, 480 eV, dipole correction) relaxed up to 6 Å on each side of the interface, and the same atoms of each slab alone, for up to three pairs of endings. The values are those of the pair with the highest work of separation less the cost of its two cuts, which is the potential's less what the bare slabs gain in DFT.", "check_against_measurements": {"summary": "The works were compared with published values for 30 pairs. The 6 pairs of solid elements, whose values rest on estimated surface energies, were 0.27 J/m² off (root mean square), but the 24 of a metal on a carbide, nitride or boride, mostly measured as liquid drops and then raised by 28% (the median by which the solid metals' calculated surface energies exceed their liquids' measured surface tensions), were 1.3 J/m² too high on average, and their differences hardly beat predicting none (1.15 against 1.26 J/m²). The work functions of 41 faces, nearly all of elements, were 0.31 eV off, and 0.11 eV too low on average. Works between other compounds, and the distance, are unchecked. About a fifth of the library was added after this comparison: most of its magnets, ordered alloys and semimetals, every crystal of over 24 atoms, and those with Pr, Nd or a noble gas.", "properties": {"work of separation": {"bar": "missed, with an error in a change of 1.18 J/m², against a bar of 0.45 and 1.44 for predicting no change", "least_change_taken_as_resolved": "1.45 J/m²"}, "contact potential": {"bar": "missed, with an error in a change of 0.41 eV, against a bar of 0.30 and 0.82 for predicting no change", "least_change_taken_as_resolved": "0.45 eV"}}}, "warnings": ["Nothing tests how far the two crystals would react in time, or whether this interface could be grown. Other faces, endings or oxygen contents can give very different values."], "substrate": {"formula": "YMg", "space_group": "Pm-3m", "lattice_lengths_A": [3.802, 3.802, 3.802], "face": "(111)", "cells_in_the_ending": 1, "outer_planes_before_relaxing": "Y, Mg at 1.1 Å, Y at 2.2 Å", "on_the_relaxed_bare_face": "each element's outermost atom lies at a depth of 0.0 Å for Y and 1.0 Å for Mg", "bare_work_function_eV": 2.79}, "film": {"formula": "Ir", "space_group": "Fm-3m", "lattice_lengths_A": [3.833, 3.833, 3.833], "face": "(111)", "cells_in_the_ending": 1, "outer_planes_before_relaxing": "Ir, Ir at 2.2 Å", "note": "The lattice lengths are the unstrained crystal's, and the bare levels the strained film's.", "bare_work_function_eV": 5.64}, "fit": "4 cells of Ir(111) on 1 of YMg(111), with [1-10] along [10-1], in 25.0 Å² and 36 atoms; the film is strained by −0.8% and −0.8% in the plane and +0.6% along its normal", "values": {"work_of_separation_J_per_m2": 4.23, "shortest_distance_across_A": 2.72, "contact_potential_eV": 2.86}, "standard_errors": {}, "definitions": {"work_of_separation_J_per_m2": "The energy to part the interface into two relaxed slabs, with the film still strained.", "shortest_distance_across_A": "The shortest distance between an atom of the substrate and one of the film.", "contact_potential_eV": "The film's work function less the substrate's, on the bare faces that join."}, "search": ["the learned potential PET-MAD, with D3's dispersion, relaxed 32 placings of 2 pairs of endings, and has a work of separation of 4.30 J/m² for this one", "YMg ends, before relaxing and in one cell of its face, in Y, Mg at 1.1 Å, Y at 2.2 Å"], "other_endings": ["in the same DFT with YMg ending in Mg, Y at 1.1 Å, Mg at 2.2 Å, which ranks 0.46 J/m² behind: contact potential +2.15 eV and work of separation 3.78 J/m², with a bare work function of 3.49 eV for YMg and Ir–Mg nearest across (its joined cell's furthest atom, of Ir, moved 0.58 Å)"], "bonding": "shortest distance across 2.72 Å (Ir–Y, the film's atom first); contacts within 1.17 times their covalent radii and 0.7 Å of both atoms' shortest: Ir–Y 28.0 per nm² at 2.72–3.35 Å, Ir–Mg 12.0 per nm² at 2.76–2.77 Å", "structure": {"cell_A": [[5.377, 0.0, 0.0], [-2.689, 4.657, 0.0], [0.0, 0.0, 38.4]], "symbols": "Mg Y Mg Y Mg Y Mg Y Mg Y Mg Y Ir Ir Ir Ir Ir Ir Ir Ir Ir Ir Ir Ir Ir Ir Ir Ir Ir Ir Ir Ir Ir Ir Ir Ir", "substrate_atoms": 12, "positions_from_the_learned_potential_A": [[0.0, 3.1, 6.94], [2.69, 1.54, 7.98], [2.69, 4.65, 8.73], [-0.0, 3.1, 9.98], [2.69, 1.55, 11.16], [0.0, 0.0, 12.16], [0.0, 3.1, 13.26], [2.68, 1.56, 14.56], [5.37, 0.01, 15.21], [-0.02, 3.11, 16.71], [2.67, 1.57, 18.15], [5.36, 0.01, 18.25], [-0.02, 1.57, 31.46], [1.33, 2.34, 29.29], [-0.02, 3.12, 27.08], [-0.02, 1.57, 24.85], [1.3, 2.36, 22.62], [-0.02, 3.12, 19.44], [2.67, 1.57, 31.46], [4.01, 2.34, 29.29], [2.67, 3.12, 27.08], [2.67, 1.57, 24.82], [-1.34, 2.36, 22.62], [2.67, 3.09, 20.46], [-1.36, 3.9, 31.46], [2.67, 0.02, 29.29], [1.32, 0.79, 27.08], [-1.36, 3.9, 24.85], [-0.02, 4.65, 22.62], [1.35, 0.8, 20.46], [1.33, 3.9, 31.46], [5.36, 0.02, 29.29], [4.01, 0.79, 27.08], [1.32, 3.9, 24.85], [5.36, 0.02, 22.64], [3.99, 0.81, 20.46]], "relaxed_positions_A": [[0.0, 3.1, 6.94], [2.69, 1.54, 7.98], [2.69, 4.65, 8.73], [-0.0, 3.1, 9.98], [2.69, 1.55, 11.16], [0.0, 0.0, 12.16], [0.0, 3.1, 13.26], [2.69, 1.55, 14.58], [5.37, 0.01, 15.21], [-0.01, 3.11, 16.72], [2.67, 1.57, 18.16], [5.36, 0.01, 18.26], [-0.01, 1.56, 31.47], [1.34, 2.34, 29.3], [-0.01, 3.11, 27.09], [-0.01, 1.56, 24.87], [1.31, 2.35, 22.65], [-0.01, 3.12, 19.49], [2.68, 1.56, 31.47], [4.03, 2.34, 29.3], [2.68, 3.11, 27.09], [2.68, 1.56, 24.85], [-1.34, 2.35, 22.64], [2.66, 3.09, 20.47], [-1.35, 3.89, 31.47], [2.68, 0.01, 29.3], [1.33, 0.79, 27.09], [-1.36, 3.9, 24.87], [-0.01, 4.65, 22.64], [1.35, 0.81, 20.47], [1.34, 3.89, 31.47], [5.37, 0.01, 29.3], [4.02, 0.79, 27.09], [1.33, 3.89, 24.87], [5.37, 0.01, 22.64], [3.99, 0.81, 20.46]], "largest_force_eV_per_A": 0.024}, "run_times": ["structure search with the learned potential PET-MAD and D3 (36 atoms): 132 s on 16 vCPUs (AMD EPYC).", "r²SCAN+rVV10 relaxation of a slab in our DFT code, 5 runs (12 to 36 atoms): 11 to 83 s each on 16 vCPUs (AMD EPYC, Intel Xeon).", "r²SCAN+rVV10 single point of a slab in our DFT code, 5 runs (12 to 36 atoms): 11 to 87 s each on 16 vCPUs (AMD EPYC)."]}